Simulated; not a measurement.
{"formula": "SbNS", "space_group": "P2_1/c", "property": "electric field gradients and quadrupole couplings", "method": {"name": "r²SCAN+rVV10", "program": "dft", "known_error": "In our tests on 74 crystals, 83 quadrupole couplings of various elements lay typically 10% from the measured ones, and within 25% four times in five, though small ones can be far off."}, "notes": ["The gradients are for atoms at rest. Vzz is the tensor's principal value of largest size. A coupling is the size of eQVzz/h, for the isotope's tabulated quadrupole moment Q (Stone, IAEA, INDC(NDS)-0833, 2021).", "Spin–orbit coupling is left out, which can move the gradients at and beside Sb. In our tests it moved some heavy elements' by next to nothing, and Bi's in Bi₂Se₃ by over half.", "The remaining notes are on the crystal's structure and ground state.", "The gap in r²SCAN+rVV10 is typically 20 to 30% too narrow, by our tests."], "caution": "Some of these results are doubtful; see the notes after them.", "structure": {"cell": {"a": 8.523, "b": 5.009, "c": 8.61, "beta": 97.03}, "sites": [["Sb", "4e", 0.0964, 0.1656, 0.4107], ["N", "4e", 0.4971, 0.1062, 0.0142], ["S", "4e", 0.1563, 0.6841, 0.7217]], "relaxed_in": "r²SCAN+rVV10", "starting_structure": "a calculated one from the Alexandria database"}, "values": {"sites": {"Sb": {"Vzz_1e21_V_per_m2": -31.1, "asymmetry": 0.64, "Vzz_axis": "at 67° to its shortest bond (to S)", "isotope": "121Sb", "quadrupole_coupling_size_MHz": 409, "highest_NQR_line_MHz": 115}, "N": {"Vzz_1e21_V_per_m2": -11.4, "asymmetry": 0.02, "isotope": "14N", "quadrupole_coupling_size_MHz": 5.63, "highest_NQR_line_MHz": 4.24}, "S": {"Vzz_1e21_V_per_m2": -13.6, "asymmetry": 0.8, "isotope": "33S", "quadrupole_coupling_size_MHz": 22.9, "highest_NQR_line_MHz": 12.6}}}, "ground_state": {"method": "r²SCAN+rVV10", "program": "dft", "energy_above_hull_meV_per_atom": 90, "magnetic_order": "none"}, "notes_on_the_results": {"notes": ["By Löwdin's projections, Sb's p orbital along the axis of Vzz holds 1.12 electrons, and the two across it 0.78 each on average. These counts move charge from anions to cations, so they compare only between sites with like neighbours, and to about 0.03 electron. In our tests such counts followed large changes of a gradient, but not always those of about 10%.", "Where the asymmetry is near 1, Vzz's sign and axis say little."]}, "run_times": {"this_property": ["r²SCAN+rVV10 single point with electric field gradients (12 atoms, 120 k-points): 10 s on 16 vCPUs (AMD EPYC).", "r²SCAN+rVV10 single point (12 atoms, 120 k-points): 14 s on 16 vCPUs (AMD EPYC).", "Together these used 6.4 vCPU-minutes."]}}